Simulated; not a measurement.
{"formula": "HfPd5Sb", "space_group": "P4/mmm", "property": "plasma frequency and Fermi velocity", "method": {"name": "r²SCAN", "program": "The DFT code and BoltzTraP2 26.3.1", "known_error": "In our tests on 28 metals, its plasma frequencies missed the measured ones by 13% in the median and were mostly too high, most of all in the magnets Fe and FeSn, at 1.7 and 2.6 times the measured."}, "notes": ["BoltzTraP2 interpolated the bands from 160 irreducible k-points. The sums over the Fermi surface are at 300 K, without spin–orbit coupling. The plasma frequency is Drude's, unscreened. All electrons are taken to have one mean free path λ, which isn't calculated. Correlations that make electrons heavier are left out."], "structure": {"cell": {"a": 4.019, "c": 7.523}, "sites": [["Hf", "1a", 0, 0, 0], ["Pd", "1c", 0.5, 0.5, 0], ["Pd", "4i", 0, 0.5, 0.2599], ["Sb", "1d", 0.5, 0.5, 0.5]], "relaxed_in": "r²SCAN", "starting_structure": "a calculated one from the Alexandria database"}, "values": {"plasma_frequency_eV": 2.55, "rms_fermi_velocity_1e5_m_per_s": 3.73, "resistivity_times_mean_free_path_1e-16_ohm_m2": 31.2, "lowest_plasma_frequency_eV": 2.18, "highest_plasma_frequency_eV": 2.72, "resistivity_times_mean_free_path_along_best_axis_1e-16_ohm_m2": 26.1, "resistivity_times_mean_free_path_along_worst_axis_1e-16_ohm_m2": 51.1}, "ground_state": {"method": "r²SCAN", "program": "dft", "energy_above_hull_meV_per_atom": 26, "magnetic_order": "none"}, "notes_on_the_results": {"notes": ["The plasma frequency is 2.72 eV in the ab plane and 2.18 along c, with a root mean square of 2.55. On their own k-mesh, these sums have 0.31 states per eV and atom at the Fermi level.", "The resistivity times λ is 26.1 × 10⁻¹⁶ Ω m² in the ab plane and 51.1 along c, with a harmonic mean of 31.2."]}, "run_times": {"this_property": ["r²SCAN single point with band energies, 2 runs (7 atoms, 384 k-points): 10 s (bands at 72 k-points) and 10 s (bands at 160 k-points) on 4 vCPUs (AMD EPYC).", "r²SCAN single point with band energies (7 atoms, 384 k-points, bands at 320 k-points): 17 s on 16 vCPUs (AMD EPYC).", "BoltzTraP2, band interpolation and Boltzmann transport, 2 runs (7 atoms, 3 bands): 5 s (72 irreducible k-points) and 5 s (160 irreducible k-points) on 4 vCPUs (Intel Xeon).", "Together these used 6.5 vCPU-minutes."]}}